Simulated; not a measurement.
{"formula": "TbMn2O5", "space_group": "Pbam", "property": "electric field gradients and quadrupole couplings", "method": {"name": "r²SCAN+U (U = 1.7 eV on Mn)", "program": "our DFT code", "known_error": "In our tests on 74 crystals, none a known magnet or with a U, 83 quadrupole couplings lay typically 10% from the measured ones, but small ones can be far off, and in four salts with nearly degenerate d orbitals Fe's Mössbauer splittings were mostly 1.6 to 3 times too large."}, "notes": ["The gradients are for atoms at rest. Vzz is the tensor's principal value of largest size. A coupling is the size of eQVzz/h, for the isotope's tabulated quadrupole moment Q (Stone, IAEA, INDC(NDS)-0833, 2021). A site's number counts its element's sites in the structure's order.", "Any hyperfine field from the 4f moments of Tb is left out.", "The remaining notes are on the crystal's structure and ground state.", "Tb is calculated as trivalent, with its 4f electrons held in the core, so their moment and levels are left out. Its PAW file is pslibrary's, regenerated with an added f projector that was set by agreement with VASP.", "Tb's filled 4f level can really lie above the anions' bands, and narrow the gap greatly.", "In our tests on oxides, the gap in r²SCAN with a U missed measured ones by 0.5 eV on average, and was about as often too wide as too narrow.", "r²SCAN+U can choose the wrong magnetic order, or give one to a crystal that really has none."], "caution": "Some of these results are doubtful; see the notes after them.", "values": {"sites": {"Tb": {"Vzz_1e21_V_per_m2": null}, "Mn1": {"Vzz_1e21_V_per_m2": 1.11, "asymmetry": 0.97, "isotope": "55Mn", "quadrupole_coupling_size_MHz": 8.87, "highest_NQR_line_MHz": 2.36}, "Mn2": {"Vzz_1e21_V_per_m2": 0.91, "asymmetry": 0.52, "Vzz_axis": "at 51° to its shortest bond (to O)", "isotope": "55Mn", "quadrupole_coupling_size_MHz": 7.24, "highest_NQR_line_MHz": 2.07}, "O1": {"Vzz_1e21_V_per_m2": -3.84, "asymmetry": 0.07, "isotope": "17O", "quadrupole_coupling_size_MHz": 2.38, "highest_NQR_line_MHz": 0.713}, "O2": {"Vzz_1e21_V_per_m2": -5.1, "asymmetry": 0.75, "isotope": "17O", "quadrupole_coupling_size_MHz": 3.16, "highest_NQR_line_MHz": 0.87}, "O3": {"Vzz_1e21_V_per_m2": -9.94, "asymmetry": 0.01, "isotope": "17O", "quadrupole_coupling_size_MHz": 6.15, "highest_NQR_line_MHz": 1.85}, "O4": {"Vzz_1e21_V_per_m2": 5.73, "asymmetry": 0.54, "isotope": "17O", "quadrupole_coupling_size_MHz": 3.55, "highest_NQR_line_MHz": 1.01}}}, "structure": {"cell": {"a": 7.279, "b": 8.51, "c": 5.69}, "sites": [["Tb", "4g", 0.1375, 0.3285, 0], ["Mn", "4e", 0, 0, 0.255], ["Mn", "4h", 0.0872, 0.6506, 0.5], ["O", "4f", 0, 0.5, 0.2721], ["O", "4g", 0.1622, 0.0553, 0], ["O", "4h", 0.1515, 0.0668, 0.5], ["O", "8i", 0.1043, 0.7939, 0.2433]], "relaxed_in": "r²SCAN+U (U = 1.7 eV on Mn)", "starting_structure": "a calculated one from the Materials Project"}, "ground_state": {"method": "r²SCAN+U", "program": "our DFT code", "energy_above_hull_meV_per_atom": 0, "magnetic_order_without_4f_moments": "antiferromagnetic"}, "notes_on_the_results": {"notes": ["In 10²¹ V/m², Vzz comes out as +11.3 (asymmetry 0.35) at Tb. That isn't given as a value, since the 4f electrons are frozen as a round shell, which leaves out their own gradient.", "By Löwdin's projections, Mn1's d orbitals hold 4.98 electrons, and dxy + dx²−y² − (dxz + dyz)/2 − dz² is 0.00, with z along the axis of Vzz; Mn2's d orbitals hold 5.04 electrons, and dxy + dx²−y² − (dxz + dyz)/2 − dz² is +0.18, with z along the axis of Vzz. These counts move charge from anions to cations, so they compare only between sites with like neighbours, and to about 0.03 electron. A positive imbalance makes Vzz more positive, but uneven p orbitals, which aren't counted, often outweigh it.", "The gradients are those of the magnetic state, whose order, uneven filling of the orbitals or slight distortion can give a site a gradient or an asymmetry that the structure's symmetry forbids. Where it makes a site's atoms differ, the largest is given. Vzz runs from +0.74 to +0.91 at Mn2, from −5.10 to −4.92 at O2 and from −9.94 to −9.04 at O3. An NQR line leaves out the hyperfine field of that order, which would split it.", "Where the asymmetry is near 1, Vzz's sign and axis say little.", "The remaining notes are on the crystal's structure and ground state.", "The electrons with a U may settle in several states, and this is the lowest that a search found in this cell."]}, "run_times": {"this_property": ["Our DFT code, r²SCAN+U single point with electric field gradients (64 atoms, 64 k-points, spin-polarised): 5.5 min on 16 vCPUs (AMD EPYC).", "Our DFT code, r²SCAN+U single point (64 atoms, 64 k-points, spin-polarised): 8.0 min on 16 vCPUs (AMD EPYC).", "Together these used 3.6 vCPU-hours."]}}